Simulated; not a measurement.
{"formula": "C15H9NO3", "space_group": "P2_1", "property": "electric field gradients and quadrupole couplings", "method": {"name": "r²SCAN+rVV10", "program": "dft", "known_error": "In our tests on 74 crystals, 83 quadrupole couplings of various elements lay typically 10% from the measured ones, and within 25% four times in five, though small ones can be far off."}, "notes": ["The gradients are for atoms at rest. Vzz is the tensor's principal value of largest size. A coupling is the size of eQVzz/h, for the isotope's tabulated quadrupole moment Q (Stone, IAEA, INDC(NDS)-0833, 2021). A site's number counts its element's sites in the structure's order.", "Our tests had no ²H, and no ¹⁴N in a molecule. Where water or a CH₃, NH₃ or NH₄ group turns, a measured coupling is an average, and can be far smaller."], "caution": "The crystal's structure or ground state is in some doubt; see the notes after the results.", "structure": {"cell": {"a": 7.385, "b": 7.084, "c": 10.882, "beta": 98.04}, "sites": [["C", "2a", 0.0692, 0, 0.2563], ["C", "2a", 0.1021, 0.1229, 0.3563], ["C", "2a", 0.1092, 0.0446, 0.1387], ["C", "2a", 0.1771, 0.2977, 0.3376], ["C", "2a", 0.1855, 0.2192, 0.1216], ["C", "2a", 0.2196, 0.3463, 0.2205], ["C", "2a", 0.2997, 0.5358, 0.2034], ["C", "2a", 0.3015, 0.8338, 0.7958], ["C", "2a", 0.2992, 0.8659, 0.67], ["C", "2a", 0.3287, 0.5835, 0.0797], ["C", "2a", 0.3435, 0.6188, 0.9723], ["C", "2a", 0.3525, 0.6559, 0.846], ["C", "2a", 0.3498, 0.7232, 0.5936], ["C", "2a", 0.406, 0.5128, 0.7691], ["C", "2a", 0.4051, 0.548, 0.6438], ["H", "2a", 0.0653, 0.083, 0.4453], ["H", "2a", 0.081, 0.9441, 0.0636], ["H", "2a", 0.2011, 0.399, 0.4127], ["H", "2a", 0.2187, 0.2577, 0.0311], ["H", "2a", 0.2602, 0.944, 0.8548], ["H", "2a", 0.2564, 1.0028, 0.6322], ["H", "2a", 0.3447, 0.7463, 0.4948], ["H", "2a", 0.4483, 0.3764, 0.808], ["H", "2a", 0.4475, 0.4373, 0.5853], ["O", "2a", 0.0313, 0.2712, 0.6187], ["O", "2a", 0.0678, 0.2217, 0.8169], ["O", "2a", 0.3361, 0.6469, 0.2898], ["N", "2a", 0.0154, 0.3181, 0.7249]], "relaxed_in": "r²SCAN+rVV10", "starting_structure": "a measured one from the Crystallography Open Database"}, "values": {"sites": {"C1": {"Vzz_1e21_V_per_m2": -3.26, "asymmetry": 0.51}, "C2": {"Vzz_1e21_V_per_m2": 3.34, "asymmetry": 0.28}, "C3": {"Vzz_1e21_V_per_m2": 3.16, "asymmetry": 0.25}, "C4": {"Vzz_1e21_V_per_m2": 3.44, "asymmetry": 0.12}, "C5": {"Vzz_1e21_V_per_m2": 3.38, "asymmetry": 0.11}, "C6": {"Vzz_1e21_V_per_m2": 2.82, "asymmetry": 0.39}, "C7": {"Vzz_1e21_V_per_m2": 3.87, "asymmetry": 0.3}, "C8": {"Vzz_1e21_V_per_m2": 3.06, "asymmetry": 0.25}, "C9": {"Vzz_1e21_V_per_m2": 3.19, "asymmetry": 0.03}, "C10": {"Vzz_1e21_V_per_m2": -1.97, "asymmetry": 0.17}, "C11": {"Vzz_1e21_V_per_m2": -3.02, "asymmetry": 0.68}, "C12": {"Vzz_1e21_V_per_m2": -1.97, "asymmetry": 0.75}, "C13": {"Vzz_1e21_V_per_m2": 3.54, "asymmetry": 0.03}, "C14": {"Vzz_1e21_V_per_m2": 3.07, "asymmetry": 0.26}, "C15": {"Vzz_1e21_V_per_m2": 3.13, "asymmetry": 0.09}, "H1": {"Vzz_1e21_V_per_m2": 2.86, "asymmetry": 0.04, "isotope": "2H", "quadrupole_coupling_size_MHz": 0.198, "highest_NQR_line_MHz": 0.15}, "H2": {"Vzz_1e21_V_per_m2": 2.88, "asymmetry": 0.05, "isotope": "2H", "quadrupole_coupling_size_MHz": 0.199, "highest_NQR_line_MHz": 0.151}, "H3": {"Vzz_1e21_V_per_m2": 2.85, "asymmetry": 0.03, "isotope": "2H", "quadrupole_coupling_size_MHz": 0.197, "highest_NQR_line_MHz": 0.149}, "H4": {"Vzz_1e21_V_per_m2": 2.81, "asymmetry": 0.06, "isotope": "2H", "quadrupole_coupling_size_MHz": 0.194, "highest_NQR_line_MHz": 0.148}, "H5": {"Vzz_1e21_V_per_m2": 2.88, "asymmetry": 0.06, "isotope": "2H", "quadrupole_coupling_size_MHz": 0.199, "highest_NQR_line_MHz": 0.152}, "H6": {"Vzz_1e21_V_per_m2": 2.85, "asymmetry": 0.06, "isotope": "2H", "quadrupole_coupling_size_MHz": 0.197, "highest_NQR_line_MHz": 0.151}, "H7": {"Vzz_1e21_V_per_m2": 2.8, "asymmetry": 0.05, "isotope": "2H", "quadrupole_coupling_size_MHz": 0.194, "highest_NQR_line_MHz": 0.148}, "H8": {"Vzz_1e21_V_per_m2": 2.85, "asymmetry": 0.05, "isotope": "2H", "quadrupole_coupling_size_MHz": 0.197, "highest_NQR_line_MHz": 0.15}, "H9": {"Vzz_1e21_V_per_m2": 2.89, "asymmetry": 0.04, "isotope": "2H", "quadrupole_coupling_size_MHz": 0.2, "highest_NQR_line_MHz": 0.152}, "O1": {"Vzz_1e21_V_per_m2": -22.3, "asymmetry": 0.64, "isotope": "17O", "quadrupole_coupling_size_MHz": 13.8, "highest_NQR_line_MHz": 3.88}, "O2": {"Vzz_1e21_V_per_m2": -22.2, "asymmetry": 0.67, "isotope": "17O", "quadrupole_coupling_size_MHz": 13.8, "highest_NQR_line_MHz": 3.84}, "O3": {"Vzz_1e21_V_per_m2": -18.0, "asymmetry": 0.16, "isotope": "17O", "quadrupole_coupling_size_MHz": 11.1, "highest_NQR_line_MHz": 3.33}, "N": {"Vzz_1e21_V_per_m2": -2.56, "asymmetry": 0.06, "Vzz_axis": "at 61° to its shortest bond (to O)", "isotope": "14N", "quadrupole_coupling_size_MHz": 1.27, "highest_NQR_line_MHz": 0.967}}}, "ground_state": {"method": "r²SCAN+rVV10", "program": "dft", "energy_above_hull_meV_per_atom": 409, "magnetic_order": "none"}, "notes_on_the_results": {"notes": ["Among the atoms of N, Vzz lies along 2 different directions.", "By Löwdin's projections, N's p orbital along the axis of Vzz holds 1.13 electrons, and the two across it 1.05 each on average. These counts move charge from anions to cations, so they compare only between sites with like neighbours, and to about 0.03 electron. In our tests an imbalance of under 0.2 electron followed the gradient poorly.", "The remaining notes are on the crystal's structure and ground state.", "Its volume ends 5% smaller than in the measured structure from which it began. The calculation leaves out thermal and zero-point expansion.", "In our tests on crystals of molecules, so narrow a gap in r²SCAN+rVV10 was typically 25 to 40% narrower than HSE06's, which may itself be too narrow."]}, "run_times": {"this_property": ["r²SCAN+rVV10 single point with electric field gradients (56 atoms, 72 k-points): 23 s on 16 vCPUs (AMD EPYC).", "r²SCAN+rVV10 single point (56 atoms, 72 k-points): 39 s on 16 vCPUs (Intel Xeon).", "Together these used 17 vCPU-minutes."]}}